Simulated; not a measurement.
{"formula": "NbGaAl2", "space_group": "I-4m2", "property": "electric field gradients and quadrupole couplings", "method": {"name": "r²SCAN", "program": "dft", "known_error": "In our tests on 74 crystals, 83 quadrupole couplings of various elements lay typically 10% from the measured ones, and within 25% four times in five, though small ones can be far off."}, "notes": ["The gradients are for atoms at rest. Vzz is the tensor's principal value of largest size. A coupling is the size of eQVzz/h, for the isotope's tabulated quadrupole moment Q (Stone, IAEA, INDC(NDS)-0833, 2021). A site's number counts its element's sites in the structure's order."], "caution": "Some of these results are doubtful; see the notes after them.", "structure": {"cell": {"a": 3.81, "c": 8.599}, "sites": [["Nb", "2a", 0, 0, 0], ["Ga", "2c", 0, 0.5, 0.25], ["Al", "2b", 0, 0, 0.5], ["Al", "2d", 0, 0.5, 0.75]], "relaxed_in": "r²SCAN", "starting_structure": "a calculated one, made by putting other elements into a structure from the Materials Project or the Crystallography Open Database and relaxing it with the learned potential PET-OMat"}, "values": {"sites": {"Nb": {"Vzz_1e21_V_per_m2": -6.56, "asymmetry": 0.0, "isotope": "93Nb", "quadrupole_coupling_size_MHz": 50.7, "highest_NQR_line_MHz": 8.46}, "Ga": {"Vzz_1e21_V_per_m2": -2.01, "asymmetry": 0.0, "isotope": "69Ga", "quadrupole_coupling_size_MHz": 8.3, "highest_NQR_line_MHz": 4.15}, "Al1": {"Vzz_1e21_V_per_m2": 4.13, "asymmetry": 0.0, "Vzz_axis": "along c", "isotope": "27Al", "quadrupole_coupling_size_MHz": 14.7, "highest_NQR_line_MHz": 4.4}, "Al2": {"Vzz_1e21_V_per_m2": -1.81, "asymmetry": 0.0, "Vzz_axis": "along c", "isotope": "27Al", "quadrupole_coupling_size_MHz": 6.43, "highest_NQR_line_MHz": 1.93}}}, "ground_state": {"method": "r²SCAN", "program": "dft", "energy_above_hull_meV_per_atom": 22, "magnetic_order": "none"}, "notes_on_the_results": {"notes": ["By Löwdin's projections, Al1's p orbital along the axis of Vzz holds 0.51 electrons, and the two across it 0.71 each on average; Al2's p orbital along the axis of Vzz holds 0.80 electrons, and the two across it 0.66 each on average. These counts move charge from anions to cations, so they compare only between sites with like neighbours, and to about 0.03 electron. In our tests such counts followed large changes of a gradient, but not always those of about 10%.", "At Nb and Ga, a coarser mesh of k-points may change the gradient by up to a quarter, or by 0.04 × 10²¹ V/m² where it is small.", "The remaining notes are on the crystal's structure and ground state.", "The crystal lies 22 meV per atom above another structure of this formula, one from Alexandria in space group I4/mmm.", "The ground state's bands, in r²SCAN, touch or overlap only slightly, and that functional can close a real gap."]}, "run_times": {"this_property": ["r²SCAN single point with electric field gradients (4 atoms, 16,200 k-points): 13 s on 16 vCPUs (AMD EPYC).", "r²SCAN single point with electric field gradients (4 atoms, 6,615 k-points): 17 s on 4 vCPUs (AMD EPYC).", "r²SCAN single point (4 atoms, 3,888 k-points): 28 s on 4 vCPUs (AMD EPYC).", "Together these used 6.5 vCPU-minutes."]}}